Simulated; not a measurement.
{"material": "amorphous Ta₈₀Ti₁₃Si₇ oxide", "nominal_atomic_percent": {"O": 70.59, "Si": 2.06, "Ta": 23.53, "Ti": 3.82}, "how_its_cells_were_made": "The learned potential PET-MAD-S 1.6 cooled 6 melts of about 102 atoms (starting temperature 4000 to 4500 K) at 87 to 99 K/ps, with its pressure corrected to DFT's, to 45% of their starting temperature, and then to 300 K in a few ps. VASP, in r²SCAN+rVV10 without spin, then relaxed each glass's atoms and volume at 0 K. Springs kept the hot anions from pairing. So fast a quench leaves more disorder than a real glass has, and the composition may really crystallise or unmix.", "cell": "Number 5 of 6. One cell's values scatter about the glass's.", "atoms_in_the_cell": {"O": 72, "Si": 2, "Ta": 24, "Ti": 4}, "structure": {"method": "A learned potential's quench, last relaxed in r²SCAN+rVV10 by our DFT code.", "cubic_cell_side_angstrom": 11.119, "positions_angstrom": {"O": [[5.03, 4.74, 7.15], [2.57, 6.15, 0.17], [9.36, 10.71, 7.16], [7.33, 4.01, 6.13], [10.42, 1.64, 8.31], [7.28, 0.61, 1.52], [8.8, 5.41, 3.28], [0.94, 9.78, 0.81], [9.36, 7.73, 7.44], [1.64, 8.18, 9.48], [0.63, 3.26, 5.04], [0.44, 0.8, 5.74], [8.08, 7.15, 9.85], [5.51, 2.77, 4.5], [10.26, 4.26, 7.58], [10.37, 1.33, 3.73], [2.93, 10.39, 10.59], [2.64, 3.01, 3.75], [4.56, 7.08, 2.11], [2.29, 6.86, 4.1], [7.15, 6.88, 1.56], [9.19, 2.01, 5.98], [8.52, 0.19, 10.06], [1.03, 7.61, 7.13], [10.75, 9.22, 5.49], [1.46, 3.16, 7.74], [2.28, 5.2, 8.92], [9.7, 0.77, 1.13], [2.8, 0.5, 4.56], [4.24, 8.22, 10.81], [9.2, 5.6, 0.79], [5.57, 10.42, 0.27], [3.95, 8.87, 8.3], [1.15, 5.21, 2.6], [3.79, 2.33, 6.86], [3.56, 4.34, 1.39], [6.63, 9.04, 9.12], [6.0, 4.83, 2.67], [10.39, 3.66, 2.23], [2.7, 11.07, 7.41], [7.0, 8.84, 6.49], [0.35, 0.56, 10.23], [10.85, 6.27, 9.45], [3.69, 5.12, 3.74], [7.95, 3.27, 1.22], [6.32, 1.22, 6.6], [7.92, 2.37, 3.64], [0.46, 9.88, 8.16], [2.51, 2.21, 0.02], [8.35, 9.44, 0.83], [6.99, 6.26, 7.51], [4.04, 3.63, 9.54], [3.69, 10.27, 2.24], [5.0, 0.27, 8.82], [6.12, 6.08, 5.02], [5.63, 10.85, 3.66], [2.67, 4.98, 6.24], [7.28, 8.39, 3.73], [2.55, 8.91, 5.75], [7.99, 10.96, 4.89], [10.06, 10.06, 3.26], [4.71, 1.97, 1.9], [0.77, 3.96, 10.52], [1.88, 7.78, 1.74], [0.35, 5.87, 5.29], [4.86, 8.4, 4.22], [9.95, 9.09, 9.83], [4.75, 10.32, 5.8], [10.37, 7.58, 1.21], [1.58, 9.35, 3.66], [10.84, 7.39, 3.49], [1.36, 1.0, 2.21]], "Si": [[8.42, 11.05, 0.55], [6.35, 5.28, 6.42]], "Ta": [[10.39, 5.75, 2.34], [10.05, 11.0, 8.9], [4.51, 0.62, 7.08], [10.89, 2.69, 6.84], [9.27, 2.2, 2.32], [4.57, 3.47, 3.12], [1.71, 0.55, 0.3], [3.55, 9.9, 4.16], [10.79, 7.93, 8.62], [0.89, 7.76, 5.14], [9.91, 10.9, 5.22], [5.38, 0.23, 1.9], [6.0, 7.05, 3.4], [5.05, 9.66, 9.74], [2.26, 9.27, 7.63], [1.29, 1.57, 4.03], [1.84, 4.85, 4.62], [0.16, 9.02, 2.4], [2.93, 6.17, 2.13], [3.4, 3.97, 7.71], [8.54, 7.59, 0.4], [2.43, 8.46, 11.12], [2.7, 4.16, 10.76], [7.37, 2.27, 5.45]], "Ti": [[7.68, 4.88, 1.85], [0.49, 4.68, 8.9], [7.61, 7.86, 7.95], [6.62, 9.65, 4.96]]}}, "density": {"method": "The volume that VASP's r²SCAN+rVV10 gave after the learned potential's quench.", "known_error": "It was 4% from the measured density (root mean square) in 45 oxide glasses and dense films.", "g_per_cm3": 6.94}, "thermal_conductivity": {"method": "Calculated by the harmonic theory of Allen and Feldman, in r²SCAN+rVV10 without spin, by our plane-wave PAW DFT code. That relaxed the cell's atoms again at its volume, to 0.003 eV/Å, and found its force constants by perturbation theory, at 500 eV and Γ. They were interpolated to 4×4×4 wavevectors, with the long-ranged forces of the Born charges. A mode's diffusivity sums its couplings to the others by the heat flux, and we gave that sum's delta function a Gaussian's standard deviation of 1.1 meV, which is four spacings of the lower half of the modes. The modes have Bose–Einstein statistics, and the structure is frozen at every temperature. Anharmonicity, the long free paths of sound waves, any electrons' heat and a film's interfaces are left out.", "known_error": "It usually reads low, and it failed its check on films. For about 55 bulk oxide glasses at room temperature, it gave a median 0.8 of the measured value, and 0.65 to 1.1 for eight in ten. About a quarter of those were measured as diffusivities, which we multiplied by our own heat capacities. For 19 oxide and nitride films the median was 0.8 too, but that range was 0.5 to 1.6, and it predicted the changes between one laboratory's films no better than assuming none. In–Zn and In–Ga–Zn oxides read 0.45 to 0.75, and no oxide of Hf or Zr could be checked. Other temperatures are nearly unchecked, and the cold values can be much lower still, as Si₃N₄'s was at 100 K.", "at_300_k_w_per_m_k": 0.705, "along_x_y_and_z_at_300_k_w_per_m_k": [0.677, 0.75, 0.69], "by_temperature_w_per_m_k": {"100 K": 0.357, "150 K": 0.485, "200 K": 0.58, "250 K": 0.651, "300 K": 0.705, "400 K": 0.778, "500 K": 0.82, "600 K": 0.847}}, "dielectric_response": {"method": "Perturbation theory in r²SCAN+rVV10 by our DFT code, on a shifted 2×2×2 mesh, with the ions' part from the harmonic modes at Γ. One soft mode can dominate that part in a cell.", "known_error": "These weren't themselves checked against measurements. In 356 oxide cells both constants were a median 2% above those of a method in VASP, whose static constant erred by about 25% against measured oxides. That one was 1.6 to 1.8 times too high for five of nine films with much La or Zr, and only 0.4 to 0.6 of the four highest measured constants, those of Nb₂O₅, SrTa₂O₆, LaLuO₃ and a bismuth borate.", "electronic_dielectric_constant": 4.29, "static_dielectric_constant": 18.9, "mean_born_charges_e": {"O": -2.44, "Si": 4.49, "Ta": 6.12, "Ti": 4.92}}, "run_times": ["r²SCAN+rVV10 relaxation, perturbation theory with a field and Allen–Feldman sums in our DFT code (102 atoms): 670 s on 16 vCPUs (AMD EPYC)."]}